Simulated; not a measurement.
{"formula": "Rb2Np2TiS6", "space_group": "C2/m", "property": "magnetic ground state among collinear orders", "method": {"name": "r²SCAN+rVV10", "program": "dft", "known_error": "On compounds of Ce, Yb and the actinides in our tests, it told rightly whether a magnet has a net moment or is an antiferromagnet in 29 of 41, and gave moments to 30 of 43 that have no magnetic order."}, "notes": ["The moments are spins alone, and a site's is that within a sphere whose radius is about 0.4 of its atom's shortest bond.", "A label such as S1 counts that element's sites, in the structure's order.", "The values with spin–orbit coupling rest on a further run, with no atom moved and the spins started along c. All the others leave it out. A small change in an actinide's spin doesn't show that the coupling matters little.", "The polarisation is averaged over about 0.1 eV.", "A partly filled 5f shell has several states in r²SCAN, and a calculation can end in one that is up to 0.1 eV per atom above the lowest, with another gap and another ranking of the magnetic orders.", "The moments on neptunium are the spins alone, without the orbital moment, which opposes the spin and is usually as large or larger. The real moments on neptunium, and their order, may be quite different, or they may vanish.", "r²SCAN+rVV10 can give a metal moments that are too large, or that the real one lacks, and can choose the wrong order."], "caution": "Some of these results are doubtful; see the notes after them.", "structure": {"cell": {"a": 6.82, "b": 11.648, "c": 8.069, "beta": 106.8}, "sites": [["Rb", "4g", 0, 0.1717, 0], ["Np", "4h", 0, 0.3335, 0.5], ["Ti", "2c", 0, 0, 0.5], ["S", "4i", 0.2384, 0, 0.3158], ["S", "8j", 0.2175, 0.1528, 0.6861]], "relaxed_in": "r²SCAN+rVV10", "starting_structure": "a calculated one from the Alexandria database"}, "values": {"magnetic_order": "ferromagnetic", "kind_of_order_is_decided_in_this_method": false, "net_moment_μB_per_formula_unit": 8.0, "magnetisation_T": 0.3, "site_moments_μB": {"Np": 3.44, "Ti": 0.46, "S1": -0.05, "S2": -0.05}, "spin_polarisation_at_fermi_level_percent": 100, "whole_band_gap_of_the_insulating_spin_eV": 2.45, "with_spin_orbit": {"sizes_of_spin_moments_μB": {"Np": 3.22, "Ti": 0.66}, "net_spin_moment_μB_per_formula_unit": 7.73}, "without_it_on_the_same_k_points": {"sizes_of_spin_moments_μB": {"Np": 3.44, "Ti": 0.47}, "net_spin_moment_μB_per_formula_unit": 8.0}, "list_of_orders": [{"order": "spins opposed in none of the Np–Np pairs at 3.88 Å, none of the Np–Ti pairs at 3.88 Å, none of the Np–Np pairs at 3.93 Å and all of the Np–Ti pairs at 8.04 Å", "energy_meV_per_magnetic_atom": -0.1}, {"order": "parallel spins", "energy_meV_per_magnetic_atom": 0}, {"order": "spins opposed in all of the Np–Np pairs at 3.88 Å and half at 3.93 Å (0.1 μB on Ti)", "energy_meV_per_magnetic_atom": 22}]}, "ground_state": {"method": "r²SCAN+rVV10", "program": "dft", "energy_above_hull_meV_per_atom": 61}, "notes_on_the_results": {"notes": ["By their coarse meshes of k-points, the list's energies can be several meV off.", "The magnetic order is undecided, since the lowest states are too close to rank with confidence. One of them has opposed spins and no net moment, and the values are for another.", "This is the lowest state found from 13 collinear starts. The list's distances and energies, per Np or Ti atom, are from rougher runs with fewer k-points, on the structure relaxed from parallel spins. With the full k-points, and relaxed only where that promised a gain, the best other state lies 0.1 meV per Np or Ti atom higher. The list leaves out further states, from +23 up.", "It is a half-metal, with its gap in the minority spin. r²SCAN puts the filled 5f levels of neptunium too high and the empty ones too low, which can close a gap, and then makes its magnetic order and spin polarisation unreliable.", "The ground state's bands, in r²SCAN+rVV10, touch or overlap only slightly, and that functional can close a real gap.", "Spin–orbit coupling takes the ground state's density of states at the Fermi level from 0.10 to 0.36 per eV per atom."]}}